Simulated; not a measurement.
{"formula": "Ba2NbSbO6", "space_group": "Pmmn", "property": "electric field gradients and quadrupole couplings", "method": {"name": "r²SCAN", "program": "dft", "known_error": "In our tests on 74 crystals, 83 quadrupole couplings of various elements lay typically 10% from the measured ones, and within 25% four times in five, though small ones can be far off."}, "notes": ["The gradients are for atoms at rest. Vzz is the tensor's principal value of largest size. A coupling is the size of eQVzz/h, for the isotope's tabulated quadrupole moment Q (Stone, IAEA, INDC(NDS)-0833, 2021). A site's number counts its element's sites in the structure's order.", "Spin–orbit coupling is left out, which can move the gradients at and beside Sb. In our tests it moved some heavy elements' by next to nothing, and Bi's in Bi₂Se₃ by over half.", "The remaining notes are on the crystal's structure and ground state.", "The gap in r²SCAN is typically 20 to 30% too narrow, by our tests."], "caution": "Some of these results are doubtful; see the notes after them.", "structure": {"origin_choice": 2, "cell": {"a": 6.048, "b": 8.28, "c": 6.477}, "sites": [["Ba", "4e", 0.25, 0.5066, 0.2396], ["Nb", "2a", 0.25, 0.25, 0.769], ["Sb", "2b", 0.25, 0.75, 0.7797], ["O", "4e", 0.25, 0.0149, 0.8211], ["O", "4f", 0.0164, 0.25, 0.5835], ["O", "4f", 0.5004, 0.25, 0.0215]], "relaxed_in": "r²SCAN", "starting_structure": "a calculated one from the Alexandria database"}, "values": {"sites": {"Ba": {"Vzz_1e21_V_per_m2": 9.16, "asymmetry": 0.9, "isotope": "137Ba", "quadrupole_coupling_size_MHz": 52.3, "highest_NQR_line_MHz": 29.4}, "Nb": {"Vzz_1e21_V_per_m2": -6.15, "asymmetry": 0.82, "isotope": "93Nb", "quadrupole_coupling_size_MHz": 47.6, "highest_NQR_line_MHz": 7.49}, "Sb": {"Vzz_1e21_V_per_m2": -30.2, "asymmetry": 0.54, "Vzz_axis": "along c", "isotope": "121Sb", "quadrupole_coupling_size_MHz": 397, "highest_NQR_line_MHz": 113}, "O1": {"Vzz_1e21_V_per_m2": 3.89, "asymmetry": 0.24, "isotope": "17O", "quadrupole_coupling_size_MHz": 2.41, "highest_NQR_line_MHz": 0.714}, "O2": {"Vzz_1e21_V_per_m2": -2.23, "asymmetry": 0.08, "isotope": "17O", "quadrupole_coupling_size_MHz": 1.38, "highest_NQR_line_MHz": 0.414}, "O3": {"Vzz_1e21_V_per_m2": 7.11, "asymmetry": 0.56, "isotope": "17O", "quadrupole_coupling_size_MHz": 4.4, "highest_NQR_line_MHz": 1.25}}}, "ground_state": {"method": "r²SCAN", "program": "dft", "energy_above_hull_meV_per_atom": 90, "magnetic_order": "none"}, "notes_on_the_results": {"notes": ["By Löwdin's projections, Sb's p orbital along the axis of Vzz holds 0.78 electrons, and the two across it 0.55 each on average. These counts move charge from anions to cations, so they compare only between sites with like neighbours, and to about 0.03 electron. In our tests such counts followed large changes of a gradient, but not always those of about 10%.", "Where the asymmetry is near 1, Vzz's sign and axis say little."]}, "run_times": {"this_property": ["r²SCAN single point with electric field gradients (20 atoms, 120 k-points): 18 s on 4 vCPUs (AMD EPYC).", "r²SCAN single point (20 atoms, 120 k-points): 25 s on 4 vCPUs (AMD EPYC).", "Together these used 2.9 vCPU-minutes."]}}